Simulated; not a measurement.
{"film": "amorphous In–Ga–Zn oxide (In:Ga:Zn = 1:3:2)", "defect": "one added H", "method": "Plane-wave PAW DFT in VASP 6.6.1, with the potentials In_d, Ga_d_GW, Zn, O and H, at 450 eV, in a periodic amorphous cell of about 72 metal atoms, made self-consistent at the one k-point (¼, ¼, ¼). Each run begins with a rough one in PBEsol, which in a charged cell gives a BRMIX warning, as it starts from neutral atoms. Every run is a single point at a structure that r²SCAN relaxed in our DFT code, in a cell that a learned potential had quenched. A defect's structure is a minimum from a search about one site. It needn't be the lowest there, nor its charge the stable one. The cell has one defect for about 100 O, and a uniform background cancels any charge. Its O are matched to the perfect film's by the least movement, which also names any vacant site, and a distance from the defect is from the nearest of that site and its H. r²SCAN and LAK are meta-GGAs, and HSE06 is a screened hybrid. A shift is a core electron's binding energy, as XPS sees it, less its element's mean in the perfect cell. An initial-state shift has no hole, and is that of the depth of r²SCAN's 1s level, for the metals too. A shift with the hole comes from the cost in total energy of taking an electron from one atom's O 1s, In 3d, Ga 2p or Zn 2p shell and out of the cell, while the valence electrons relax, without spin, and the atoms and the other core electrons are held. That cost less the 1s level's depth is set against its mean over eight O, or two atoms of that metal, drawn at random from the perfect cell, and the difference is added to the initial-state shift. A defect's cell is aligned with the perfect one on the levels of the half of the atoms that lie furthest from the defect. The atoms described are any hydroxyl's O, the nearest metal to any H on metal and, where electrons are trapped, the nearby metal or pair of metals whose spheres gain most s electrons in r²SCAN. Beside an H, those must also match the metals that hold the electrons in our DFT code. If that leaves no O or no metal, the most changed one is added, which is that within 4 Å whose 1s level the defect moves most, up or down. In, Ga and Zn count as bonded to O within 2.65, 2.35 and 2.5 Å, and to H within 2.45, 2.2 and 2.25, and H to O within 1.3.", "film's_making": "The film is modelled by 8 cubic, periodic and stoichiometric cells of 168 atoms, with no surface and no hydrogen of their own. A learned potential cooled each from a melt, at 10 K/ps from 1,900 to 700 K, at no pressure. r²SCAN relaxed the cells to zero pressure, though a cube keeps a shear stress of about 1 GPa, and aged them: it put a vacancy (neutral, and +2) or a proton at each O, or a hydride beside each metal atom, relaxed, undid that and relaxed again, and kept any form that was over 0.04 eV lower with no O–O or metal–metal bond. A wider search can still find lower ones. A sputtered or ALD film isn't made so, and its structure may differ.", "known_errors": "An initial-state shift can have the wrong sign beside a defect: in our first 450 or so defects, r²SCAN's hole added 0.4 to 1.0 eV at a hydroxyl, and took 0.3 to 1.0 eV from a metal with trapped electrons, 0.2 ± 0.1 from a hydride's metal and 0.1 ± 0.2 from an O beside a vacancy. Beside a charged defect that was alone, with no free carriers, the shifts would be roughly 0.2 eV higher for each positive charge and lower for each negative one, which can be 100% of them, and that isn't added. The few drawn atoms leave the zero of the shifts with a hole unsure by about 0.04 eV, or 8% of a shift of 0.5 eV. In five defects' cells, a cutoff of 600 eV or four k-points moved r²SCAN's shifts by at most 0.01 eV, or 2% of their mean size. Between gases, such shifts were within about 5% of those of PySCF with all electrons, though each metal had only two or three gases. No larger cell was tried, and no second code has repeated a film.", "lab_check": "Against hydroxyls' measured O 1s shifts in eight crystalline hydroxides and oxyhydroxides, r²SCAN's were 14% (0.16 eV) off on average, mostly too small, which passes our bar of 25%. LAK's and HSE06's were 12% off. In amorphous InGaZnO₄, ZnGa₂O₄ and ZnAl₂O₄, seven separations of O 1s from a metal's line, less the same in that metal's own oxide, were 92% (0.23 eV) off in r²SCAN, which misses that bar, though the sources themselves scatter by 0.1 to 0.3 eV. The shifts of metal–metal bonds in GaSe and InSe had the right sign and were 33% too small, but are too few for a test. No shift at a vacancy or a hydride was checked.", "series": "XPS shifts: added H atoms in amorphous In–Ga–Zn oxide (In:Ga:Zn = 1:3:2)", "cell": {"name": "cell 7, site 80", "atoms_with_no_defect": "In12 Ga36 Zn24 O96", "side_Å": 12.93, "film's_density_g/cm³": 5.48}, "charge": "−1", "hydrogen_is": "H on metal", "atoms_within_4_Å_of_the_defect_or_described_below,_by_their_numbers_in_this_cell,_xyz_in_Å": "H 168: 0.00 0.00 0.00; In 8: -0.97 1.56 0.06; In 4: 0.36 -2.11 -0.79; Ga 41: -0.34 -0.73 2.29; O 85: 1.48 -0.55 -1.89; O 98: -0.64 -2.14 1.06; O 105: -0.97 1.03 2.21; Ga 26: 0.56 0.90 -2.53; O 78: 0.44 2.41 -1.31; O 99: -2.72 0.63 -0.53; O 107: 1.50 -0.70 2.43; O 131: -1.23 0.40 -2.80; Ga 40: -2.50 -0.71 -1.77; O 119: -1.33 -2.14 -2.02; Zn 55: 3.07 -0.80 -0.72; O 116: 2.28 -2.55 -0.03; Ga 17: 2.77 0.59 2.02; O 121: 2.34 2.23 1.35; O 80: -1.67 3.37 0.98; Zn 48: -3.83 -0.20 0.77; Zn 60: 1.62 3.62 -0.09", "about_this_form": ["This form came from a search for H on metal, which usually isn't the lowest at this charge: in r²SCAN a hydroxyl beside a metal–metal bond is often lower.", "The film doesn't go back once this defect is undone, so its changes include a lasting rearrangement."], "atoms": [{"line": "O 1s of atom 80", "is": "the most changed O within 4 Å", "neighbours_(and_how_many_O_each_metal_has)": "Ga at 1.87 Å (4 O), In at 2.14 Å (4 O), In at 2.15 Å (5 O)", "from_the_defect_Å": 3.89, "in_the_perfect_film": "Ga at 1.87 Å (4 O), In at 2.07 Å (6 O), In at 2.07 Å (5 O)", "moved_from_there_Å": 0.31, "initial-state_shift_in_r²SCAN_eV": 0.11, "of_which_the_change_from_the_perfect_film_eV": 0.47, "shift_with_the_hole_eV": {"r²SCAN": -0.06, "LAK": -0.02, "HSE06": -0.06}}, {"line": "In 3d of atom 8", "is": "the nearest metal to an H on metal", "neighbours": "O at 2.07, 2.14, 2.14 and 2.21 Å; H at 1.84 Å; nearest metal Ga at 2.98 Å", "from_the_defect_Å": 1.84, "in_the_perfect_film": "O at 2.05, 2.07, 2.15, 2.26, 2.32 and 2.39 Å; nearest metal Ga at 2.98 Å", "moved_from_there_Å": 0.74, "initial-state_shift_in_r²SCAN_eV": 0.03, "of_which_the_change_from_the_perfect_film_eV": 0.11, "shift_with_the_hole_eV": {"r²SCAN": -0.17, "LAK": -0.16, "HSE06": -0.18}}], "other_atoms_within_4_Å": {"columns": "the atom (and its neighbours), its distance from the defect in Å, its initial-state shift in r²SCAN, and the change in that from the perfect film, in eV", "rows": ["In 4 (5 O and 1 H, was 5 O) 2.29 -0.11 -0.26", "Ga 41 (4 O) 2.43 0.03 -0.08", "O 85 (InGaZn) 2.47 -0.33 -0.35", "O 98 (In2Ga, was InGa2) 2.47 -0.30 -0.39", "O 105 (InGa2) 2.62 0.03 0.03", "Ga 26 (4 O) 2.75 0.15 0.02", "O 78 (InGaZn2) 2.78 0.25 0.01", "O 99 (InGaZn) 2.85 -0.24 0.33", "O 107 (InGa2) 2.94 0.18 -0.14", "O 131 (Ga2Zn2, was InGa2Zn) 3.08 -0.26 -0.12", "Ga 40 (5 O) 3.14 0.12 0.01", "O 119 (InGa2, was InGa2Zn) 3.23 -0.06 -0.35", "Zn 55 (5 O, was 4 O) 3.26 0.14 -0.17", "O 116 (In2Zn2) 3.42 0.03 -0.13", "Ga 17 (4 O) 3.48 -0.23 -0.12", "O 121 (Ga2Zn) 3.50 -0.10 0.05", "Zn 48 (4 O) 3.91 0.08 0.08", "Zn 60 (4 O) 3.97 -0.01 0.24"]}, "initial-state_shifts_in_r²SCAN_of_the_cell's_96_O": {"mean_change_from_the_perfect_film_of_the_11_within_4_Å_eV": -0.05, "greatest_eV": {"here": 0.87, "at_the_same_sites_in_the_perfect_film": 0.91}, "number_over_+0.8_eV": {"here": 2, "at_the_same_sites_in_the_perfect_film": 1}}, "rough_addition_to_the_shifts_beside_the_defect_if_it_were_alone,_with_no_background_or_free_carriers,_as_a_point_charge_in_the_film's_calculated_static_permittivity_eV": -0.23, "mean_seconds_for_one_hole_on_16_vCPUs,_with_the_last_two_starting_from_r²SCAN's_orbitals": {"the start in PBEsol": 278, "r²SCAN": 439, "LAK": 468, "HSE06": 2976}, "run_times": ["r²SCAN ground state, with core levels and field gradients, in VASP, 2 runs (168 to 169 atoms): 778 to 825 s each on 16 vCPUs (AMD EPYC, Intel Xeon).", "single points with a core hole in r²SCAN, then LAK, then HSE06, in VASP, 2 runs (169 atoms): 3,865 to 4,459 s each on 16 vCPUs (AMD EPYC).", "LAK ground state, with core levels and field gradients, in VASP (169 atoms): 840 s on 16 vCPUs (AMD EPYC).", "HSE06 ground state, with core levels and field gradients, in VASP (169 atoms): 4,416 s on 16 vCPUs (AMD EPYC)."]}